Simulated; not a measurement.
{"material": "AlN with Be on 8.33% of the cation sites and Zr on 8.33% of the cation sites, stress-free", "series": ["AlN with 4 X on cation sites and 4 Zr on cation sites, in a cell of 48 formula units, stress-free: the element X changes", "AlN with 4 Be on cation sites and 4 X on cation sites, in a cell of 48 formula units, stress-free: the element X changes", "AlN with n Be on cation sites and n Zr on cation sites, in a cell of 48 formula units, stress-free: the number n changes"], "method": "Plane-wave PAW DFT in our DFT code, with static nuclei, in a neutral periodic cell of 48 formula units, Al40Be4Zr4N48. Structures were searched with the learned potential PET-MAD, which also proposed the steps, and relaxed on r²SCAN+rVV10's forces at the k-point (¼, ¼, ¼). Values in r²SCAN, PBEsol and LDA are each relaxed again in that functional, on its own lattice, and HSE06's are single points on the r²SCAN+rVV10 structures. Energies, gaps and charges are taken on four k-points that include Γ, after a search for lower electronic states, which also tries spin in the main method, and in the others if the gap is narrow. A gap is between the last filled and the first empty level there, a defect's included. The smooth cutoff is centred at 570 eV, or 510 eV in HSE06. The cell's size and c/a are free, and it keeps its hexagonal shape. The cations are in one fixed quasi-random arrangement. Coordinations are Hoppe's effective ones, with their weighted bond lengths. The dopants' and vacancies' sites aren't searched again in the reversed state, so it can differ in energy. Uniform reversal is a climbing elastic band on which the columns of atoms along c are held in step. The atoms are otherwise free. A barrier is its top over the starting state. That top wasn't tested for a second unstable direction, so a lower way may lie beside it. The polarisation is half the charge that a reversal moves along c, by Berry phases. Those phases, and the images' and the reversed state's energies, are at (¼, ¼, ¼). The steepest slope is the field along c at which the band's own path would run downhill throughout. Nothing is relaxed in a field, so it only estimates the intrinsic coercive field. Real films switch by nuclei and moving walls, at lower fields. The free path holds no atoms, and its barrier depends on the cell's size. It was searched with PET-MAD, on which its way between the saddles rests. The other methods have only the saddle that is highest in the main one.", "known_errors": ["The checks against measurements give mean differences, for r²SCAN+rVV10 unless another method is named. Our marks were set beforehand. A value's is in brackets, and changes between compositions or stresses have to be within 50% of their size, with 80% going the right way.", "The polarisation, against the remanent one of AlScN, AlBN, AlYN, AlGdN, GaScN and ZnMgO films: 7% off on 15 values (mark 10%); the changes are 37% off; 6 of 6 go the right way. This met our marks.", "The steepest slope of a uniform reversal's energy against its polarisation, in stress-free cells, against alloy films' coercive fields: 4.0 times as large on 9 values (mark 50%). This missed our marks. In clamped AlScN it's 6 times. Films switch by nuclei and moving walls.", "That slope's relative changes, against those of coercive fields: the changes are 39% off; 12 of 14 go the right way. This met our marks.", "Barriers have no measured values. Other dopants weren't checked, nor the effects of vacancies.", "VASP's r²SCAN+rVV10 differs by 1% on 6 barriers (of 228 meV per formula unit on average).", "In undoped crystals, on 24 barriers (of 409 meV per formula unit on average), the differences from the RPA are 3% for r²SCAN+rVV10, 4% for r²SCAN, 8% for PBEsol, 4% for LDA and 2% for HSE06.", "The free path is searched twice, the second time harder, and the lower sound one is kept. ", "Our DFT code warns that the Berry phases' mesh is coarse, but 2×2×4 k-points changed 7 polarisations by 0.2% at most.", "Another quasi-random arrangement of the dopants changed 12 uniform barriers by 4% on average, and 19 meV per formula unit at most."], "starting_state": {"r²SCAN+rVV10": {"a_A": 3.136, "c_A": 4.951, "c_over_a": 1.579, "mean_u": 0.3859, "least_and_most_buckling_of_a_column_A": [0.42, 0.66], "volume_per_cation_site_A3": 21.08, "by_element": {"Al": {"coordination": 4.0, "bond_A": 1.892, "bader_charge_e": 2.5}, "Be": {"coordination": 3.9, "bond_A": 1.838, "bader_charge_e": 1.73}, "Zr": {"coordination": 4.0, "bond_A": 2.046, "bader_charge_e": 2.29}, "N": {"coordination": 3.9, "bond_A": 1.898, "bader_charge_e": -2.42}}}, "gap_eV": {"r²SCAN+rVV10": 3.07, "HSE06": 3.83}}, "uniform_reversal": {"by the layered hexagonal structure": {"motion": "Each buckled layer flattens, and buckles the other way.", "barrier_meV_per_formula_unit": {"r²SCAN+rVV10": 179.8, "r²SCAN": 188.1, "PBEsol": 145.4, "LDA": 144.0, "HSE06": 174.4}, "polarisation_uC_per_cm2": {"r²SCAN+rVV10": 126.4, "r²SCAN": 126.3, "PBEsol": 125.2, "LDA": 126.9}, "steepest_slope_as_a_field_there_and_back_MV_per_cm": {"r²SCAN+rVV10": [21.6, 22.8], "r²SCAN": [22.2, 23.5], "PBEsol": [18.1, 19.2], "LDA": [18.3, 19.4]}, "reversed_state's_energy_meV_per_formula_unit": {"r²SCAN+rVV10": -5.1, "r²SCAN": -5.0, "PBEsol": -5.1, "LDA": -5.5}, "r²SCAN+rVV10": {"anions'_mean_travel_against_the_cations_A": 1.125, "effective_charge_of_an_anion_over_that_travel_e": -2.96, "images": {"charge_switched_uC_per_cm2": [0.0, 8.5, 20.0, 36.9, 60.6, 91.9, 132.9, 166.1, 194.9, 216.6, 232.5, 244.1, 252.8], "energy_meV_per_formula_unit": [0.0, 12.3, 43.5, 89.2, 136.0, 168.7, 179.8, 169.5, 134.5, 87.0, 41.5, 8.0, -5.1], "largest_force_left_eV_per_A": 0.06}}, "top": {"r²SCAN+rVV10": {"a_A": 3.301, "c_A": 4.247, "c_over_a": 1.287, "mean_u": 0.505, "least_and_most_buckling_of_a_column_A": [-0.04, 0.02], "volume_per_cation_site_A3": 20.03, "by_element": {"Al": {"coordination": 4.4, "bond_A": 1.94, "bader_charge_e": 2.52}, "Be": {"coordination": 3.6, "bond_A": 1.855, "bader_charge_e": 1.75}, "Zr": {"coordination": 4.7, "bond_A": 2.07, "bader_charge_e": 2.31}, "N": {"coordination": 4.4, "bond_A": 1.944, "bader_charge_e": -2.44}}}, "gap_eV": {"r²SCAN+rVV10": 2.26, "HSE06": 3.04}}}}, "lowest_free_path_found": {"search": "PET-MAD relaxed 10 paths, towards 1 reversed state. The one that was kept, by its r²SCAN+rVV10 top, began as the route by the layered hexagonal structure, taken by single columns. It has 20 high summits in PET-MAD, of which r²SCAN+rVV10 refined 1.", "barrier_meV_per_formula_unit": {"r²SCAN+rVV10": 75.2, "r²SCAN": 72.2, "PBEsol": 72.7, "LDA": 75.3, "HSE06": 71.7}, "r²SCAN+rVV10": {"barrier_eV_per_cell": 3.61, "barrier_over_the_lowest_uniform_one": 0.42, "columns_at_the_top": {"under a fifth of the way": 10, "on their way": 1, "over four fifths of the way": 13}}, "top": {"r²SCAN+rVV10": {"a_A": 3.152, "c_A": 4.976, "c_over_a": 1.579, "mean_u": 0.5138, "least_and_most_buckling_of_a_column_A": [-0.65, 0.62], "volume_per_cation_site_A3": 21.41, "by_element": {"Al": {"coordination": 3.9, "bond_A": 1.887, "bader_charge_e": 2.5}, "Be": {"coordination": 3.7, "bond_A": 1.82, "bader_charge_e": 1.73}, "Zr": {"coordination": 4.0, "bond_A": 2.051, "bader_charge_e": 2.3}, "N": {"coordination": 3.9, "bond_A": 1.893, "bader_charge_e": -2.42}}}, "gap_eV": {"r²SCAN+rVV10": 2.75, "HSE06": 3.54}}}, "changes": {"from": "AlN, stress-free", "the barrier to uniform reversal by the layered hexagonal structure, in meV per formula unit": {"r²SCAN+rVV10": -46.4, "r²SCAN": -46.7, "PBEsol": -49.1, "LDA": -50.1, "HSE06": -49.2, "methods_agree_on_the_sign": "yes"}, "the barrier on the lowest free path found, in meV per formula unit": {"r²SCAN+rVV10": -19.8, "r²SCAN": -19.2, "PBEsol": -19.8, "LDA": -20.7, "HSE06": -20.3, "methods_agree_on_the_sign": "yes"}, "the polarisation that reverses by the layered hexagonal structure, in μC/cm²": {"r²SCAN+rVV10": -8.6, "r²SCAN": -8.4, "PBEsol": -8.6, "LDA": -9.1, "methods_agree_on_the_sign": "yes"}}, "r²SCAN+rVV10_structure_at_the_top_by_the_layered_hexagonal_structure": {"cell_A": [[9.902, 0.0, 0.0], [0.0, 11.434, 0.0], [0.0, 0.0, 8.493]], "fractional_positions": {"Al": "0.9985 0.9976 0.9678; 0.1669 0.2457 0.9693; 0.0012 0.1615 0.2194; 0.1673 0.4113 0.2125; 0.0011 0.9981 0.4723; 0.1654 0.2423 0.4719; 0.0014 0.1634 0.7210; 0.1655 0.4100 0.7313; 0.0029 0.5038 0.9593; 0.1662 0.7561 0.9511; 0.0033 0.6730 0.2200; 0.1683 0.9251 0.2235; 0.0022 0.5022 0.4823; 0.1669 0.7601 0.4866; 0.0034 0.6689 0.7199; 0.1719 0.9244 0.7164; 0.3352 0.0031 0.9704; 0.5005 0.2452 0.9643; 0.3333 0.1644 0.2240; 0.4983 0.4036 0.2127; 0.5025 0.2418 0.4750; 0.3344 0.1663 0.7167; 0.3385 0.4958 0.9592; 0.4983 0.7600 0.9476; 0.4990 0.9308 0.2190; 0.4946 0.7639 0.4911; 0.4977 0.9274 0.7206; 0.8312 0.2401 0.9587; 0.6642 0.1574 0.2135; 0.6647 0.9995 0.4744; 0.8320 0.2425 0.4822; 0.6633 0.1627 0.7250; 0.8334 0.4137 0.7214; 0.6600 0.4963 0.9487; 0.8349 0.7555 0.9565; 0.8323 0.9230 0.2152; 0.6646 0.4953 0.4919; 0.8375 0.7542 0.4839; 0.6622 0.6668 0.7192; 0.8301 0.9216 0.7242", "Be": "0.3342 0.0022 0.4705; 0.5011 0.4035 0.7281; 0.3335 0.6823 0.7209; 0.6647 0.9976 0.9631", "Zr": "0.3277 0.6704 0.2139; 0.3386 0.4954 0.4928; 0.8362 0.4118 0.2200; 0.6663 0.6719 0.2215", "N": "0.9999 0.0000 0.2221; 0.1633 0.2482 0.2232; 0.9982 0.1639 0.4743; 0.1564 0.4086 0.4758; 0.9997 0.9992 0.7233; 0.1649 0.2469 0.7233; 0.9997 0.1648 0.9716; 0.1644 0.4151 0.9711; 0.0129 0.5086 0.2232; 0.1564 0.7616 0.2244; 0.0024 0.6682 0.4772; 0.1729 0.9242 0.4745; 0.0012 0.5006 0.7239; 0.1713 0.7526 0.7196; 0.0010 0.6693 0.9680; 0.1650 0.9176 0.9707; 0.3316 0.0029 0.2079; 0.5016 0.2414 0.2220; 0.3326 0.1622 0.4725; 0.5120 0.4059 0.4638; 0.3332 0.0046 0.7371; 0.5006 0.2522 0.7229; 0.3324 0.1709 0.9734; 0.5026 0.4120 0.9817; 0.3331 0.4883 0.2148; 0.4976 0.7679 0.2241; 0.3332 0.6765 0.4779; 0.4897 0.9255 0.4753; 0.3390 0.4891 0.7326; 0.4950 0.7538 0.7204; 0.3337 0.6683 0.9640; 0.5082 0.9222 0.9697; 0.6680 0.9978 0.2360; 0.8327 0.2361 0.2221; 0.6687 0.1659 0.4756; 0.8355 0.4156 0.4820; 0.6666 0.9999 0.7097; 0.8341 0.2477 0.7240; 0.6666 0.1582 0.9688; 0.8335 0.4157 0.9637; 0.6562 0.4942 0.2248; 0.8443 0.7568 0.2229; 0.6645 0.6675 0.4826; 0.8359 0.9157 0.4752; 0.6617 0.4957 0.7214; 0.8331 0.7499 0.7226; 0.6646 0.6665 0.9621; 0.8274 0.9195 0.9698"}}, "run_times": ["one route's r²SCAN+rVV10 relaxations and elastic bands in our DFT code, with starts and steps from PET-MAD (96 atoms): 526 s on 8 vCPUs (AMD EPYC 9755).", "a search for paths with PET-MAD, and its r²SCAN+rVV10 saddles in our DFT code, 2 runs (96 atoms): 3,068 to 5,093 s each on 16 vCPUs (Intel Xeon 6975P-C).", "r²SCAN+rVV10 single points in our DFT code, with a search for lower electronic states and Bader charges (96 atoms): 552 s on 8 vCPUs (AMD EPYC 9755).", "the phases, bands and saddle relaxed again in r²SCAN, in our DFT code, with steps from PET-MAD (96 atoms): 473 s on 8 vCPUs (AMD EPYC 9755).", "r²SCAN single points in our DFT code, with a search for lower electronic states (96 atoms): 235 s on 8 vCPUs (AMD EPYC 9755).", "the phases, bands and saddle relaxed again in PBEsol, in our DFT code, with steps from PET-MAD (96 atoms): 423 s on 8 vCPUs (AMD EPYC 9755).", "PBEsol single points in our DFT code, with a search for lower electronic states (96 atoms): 54 s on 8 vCPUs (AMD EPYC 9755).", "the phases, bands and saddle relaxed again in LDA, in our DFT code, with steps from PET-MAD (96 atoms): 274 s on 8 vCPUs (AMD EPYC 9755).", "LDA single points in our DFT code, with a search for lower electronic states (96 atoms): 71 s on 8 vCPUs (AMD EPYC 9755).", "HSE06 single points in our DFT code, with a search for lower electronic states (96 atoms): 32 s on one H100.", "r²SCAN+rVV10 single points in our DFT code, with a search for lower electronic states and Berry phases (96 atoms): 406 s on 8 vCPUs (AMD EPYC 9755).", "r²SCAN single points in our DFT code, with a search for lower electronic states and Berry phases (96 atoms): 374 s on 8 vCPUs (AMD EPYC 9755).", "PBEsol single points in our DFT code, with a search for lower electronic states and Berry phases (96 atoms): 78 s on 8 vCPUs (AMD EPYC 9755).", "LDA single points in our DFT code, with a search for lower electronic states and Berry phases (96 atoms): 58 s on 8 vCPUs (AMD EPYC 9755)."]}